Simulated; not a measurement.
{"compound": "Ru(C5Me5)(C5H7N2)", "formula": "C15H22N2Ru", "g_per_mol": 331.4, "ligands_with_charges_guessed_from_their_bond_lengths": {"C5Me5": "Cc1c(C)c(C)[c-](C)c1C, bound by 5 C", "C5H7N2": "Cc1cc(C)[n-]n1, bound by 3 C and 2 N"}, "crystal": "The start is a measured structure (at 295 K, Jayani R. Perera et al., 1999, doi:10.1021/ja990109a; COD 4116387). As it's used here, it's in P2_12_12_1 and is made of molecules, with 4 C15H22N2Ru in a primitive cell.", "method": "Plane-wave PAW DFT in VASP 6.6.1, at 520 eV, without spin–orbit coupling. rev-vdW-DF2 relaxed the crystal, with its cell and in its starting symmetry unless a mode at Γ proved clearly unstable, and the free molecule. r²SCAN-D4, r²SCAN+rVV10 and, in all but the dearest crystals, PBE0-D4 are single points on those structures. The compound is taken to stay this crystal and to evaporate whole: melting, other crystal forms, the loss of a ligand and decomposition weren't calculated, so a value doesn't show that it can be sublimed. Each molecule is in a cube that keeps it over 9 Å from its images, with a dipole correction. The crystal's k-mesh is 2×2×2 for its energies, in a primitive cell of 10.7×10.8×12.2 Å, and repeats over at least 10.5 Å for its relaxation. PBE0's exact exchange is cut off at 7 Å in both phases. No larger or smaller molecule was tried in the vapour. Every method shares rev-vdW-DF2's harmonic vibrations. The crystal has no thermal expansion or disorder, which overstates the entropy of sublimation and the pressure. The gas is ideal, with one conformer and any mirror image. Above its melting point the real pressure is the liquid's, which is lower. The vibrations come from finite differences, of 0.007 Å in the gas and 0.015 Å in the crystal, in a cell of 160 atoms at one k-point, with Phonopy and no dipole–dipole correction. Imaginary modes count as real, and none as under 8 cm⁻¹. By our own approximation, each group that can turn has a weak further spring, so that its entropy tends to a free rotor's and doesn't grow without limit.", "known_errors": ["In a check against measurements, rev-vdW-DF2 met our marks for enthalpies and temperatures, but missed our mark for changes between like compounds. They're mostly halides, carbonyls, cyclopentadienyls and β-diketonates, with no amide or alkoxide. Some vibrations, single points and gases' shapes were redone after its first scores.", "On 69 measured crystals the enthalpy's mean error was 13% in rev-vdW-DF2, 13% in r²SCAN-D4, 19% in r²SCAN+rVV10 and 11% in PBE0-D4, with biases of +8%, +3%, +17% and +3%. Part of that is the measurements', as two of one compound differ by 13% on average, in the 39 that have several. In rev-vdW-DF2 the change between 92 like pairs was off by 14 kJ/mol (81% of its mean size), with the right sign in 40 of the 53 changes of 10 kJ/mol or more.", "On 29, the kelvins at which a measured pressure is reached were off by 8%, 12%, 8% and 12%, in that order of methods, and the pressures by a mean 1.0, 1.6, 1.0 and 1.7 powers of ten. For the 16 metal-organics, hypothetical packings included, log10 of the calculated pressure over the measured one averaged +1.2, +1.9, +0.1 and +2.4, and 9 M(acac)3's entropies of sublimation were 12 to 20% too high, which r²SCAN+rVV10's high enthalpies offset.", "Hypothetical packings were off by 24% in 25 enthalpies and 15% in 6 temperatures, in rev-vdW-DF2. The worst temperature, ZrBr4's, was off by -44%.", "A second DFT program, our DFT code, repeated 44 early crystals' static energies on the same structures. It differed by a mean 1.5% in r²SCAN+rVV10, but was always lower in rev-vdW-DF2: by 4 to 7% for compounds with carbon, and by up to 18% for halides.", "In small crystals, 680 eV (six tested) or finer grids (five) moved the static energies by 0.6% at most. Another 3 Å on the least vacuum and the mesh's least repeat (eleven) moved them by up to 0.3%, or 2% in SbI3. A larger cell for the vibrations moved six crystals' entropies by up to 1.6%, and their lowest optical modes by up to 7%, but in 39 whose first cell had forces of over 0.04 eV/Å it moved the entropy by up to 6%, and in 17 of those a low mode by 10 to 58%. ", "For a random 30 early molecules of over 35 atoms, a longer search of the gas's shapes, from another seed, gained at most 0.6 kJ/mol (0.3% of the static energy). "], "spin": {"net_unpaired_electrons": "0", "about": "No other spin of the crystal's own molecule was calculated."}, "sublimation": [{"change": "Ru(C5Me5)(C5H7N2), crystal → Ru(C5Me5)(C5H7N2), gas", "static_energy_kJ_per_mol": {"rev-vdW-DF2": 122.1, "r²SCAN-D4": 110.2, "r²SCAN+rVV10": 127.3, "PBE0-D4": 106.0, "range": "21.3 kJ/mol, 18% of their mean size"}, "enthalpy_at_298_K_kJ_per_mol": {"rev-vdW-DF2": 115.6, "r²SCAN-D4": 103.7, "r²SCAN+rVV10": 120.8, "PBE0-D4": 99.5, "range": "21.3 kJ/mol, 19% of their mean size"}, "entropy_at_298_K_and_1_bar_J_per_mol_K": 231, "zero_point_change_kJ_per_mol": -5.5}], "vapour_pressure_over_the_crystal": {"°C": [25, 75, 125, 175], "log10_Pa": {"r²SCAN-D4": [-1.1, 1.5, 3.4, 4.9], "r²SCAN+rVV10": [-4.1, -1.1, 1.2, 2.9], "PBE0-D4": [-0.4, 2.1, 4.0, 5.4]}, "K_at_which_it_is_133_Pa_(1_Torr)": {"rev-vdW-DF2": 405, "r²SCAN-D4": 363, "r²SCAN+rVV10": 423, "PBE0-D4": 348, "range": "75 K, 19% of their mean size"}}, "parts_of_the_first_static_energy_kJ_per_mol": {"parting_the_rigid_molecules_in_rev-vdW-DF2": 128.8, "their_relaxing_in_the_gas_in_rev-vdW-DF2": -6.8, "the_D4_term_of_r²SCAN-D4": 65.6, "the_D4_term_of_PBE0-D4": 105.7}, "in_rev-vdW-DF2": {"mean_bonds_Å": {"measured": {"Ru–N": 2.176, "Ru–C": 2.169}, "relaxed_crystal": {"Ru–N": 2.183, "Ru–C": 2.176}, "gas": {"Ru–N": 2.17, "Ru–C": 2.18}}, "crystal": {"density_g_per_cm3": 1.568, "short_contacts_between_molecules_Å": {"N···H": 2.58, "C···H": 2.8, "H···H": 2.3}, "lowest_optical_modes_at_Γ_cm-1": "27 28 35 38 45 46 47 48 50 51 52 52", "space_group": "P2_12_12_1", "hall_symbol": "P 2ac 2ab", "cell_Å_and_degrees": [10.665, 10.807, 12.183, 90.0, 90.0, 90.0], "fractional_sites": "Ru 0.1547 0.7884 0.2748; N 0.0868 0.8776 0.1254; N 0.9922 0.8825 0.2049; C 0.2045 0.7162 0.0172; C 0.8570 0.7349 0.3126; C 0.3142 0.5381 0.3205; C 0.4545 0.7787 0.2262; C 0.1132 0.6271 0.4978; C 0.3435 0.0155 0.3517; C 0.1327 0.9247 0.5165; C 0.0311 0.6771 0.1679; C 0.1112 0.7531 0.1025; C 0.9580 0.7614 0.2312; C 0.2892 0.6693 0.3527; C 0.3528 0.7775 0.3109; C 0.1982 0.7099 0.4334; C 0.3014 0.8847 0.3656; C 0.2065 0.8430 0.4413; H 0.1616 0.7147 0.9348; H 0.2415 0.6231 0.0341; H 0.2834 0.7819 0.0152; H 0.8679 0.6409 0.3460; H 0.7634 0.7415 0.2743; H 0.8606 0.8019 0.3806; H 0.3821 0.4948 0.3773; H 0.3543 0.5325 0.2373; H 0.2275 0.4827 0.3217; H 0.4464 0.6993 0.1700; H 0.5483 0.7745 0.2647; H 0.4505 0.8636 0.1765; H 0.0854 0.5454 0.4497; H 0.1595 0.5945 0.5739; H 0.0267 0.6754 0.5222; H 0.4094 0.0415 0.4179; H 0.2636 0.0797 0.3563; H 0.3901 0.0295 0.2721; H 0.1903 0.9536 0.5875; H 0.0484 0.8771 0.5474; H 0.1023 0.0098 0.4744; H 0.0282 0.5764 0.1735"}, "gas": {"Ru(C5Me5)(C5H7N2)": {"search": "The learned potential OrbMol-v2 relaxed 24 shaken starts, with any groups turned, and no other isomer tried. DFT relaxed the shape that it has in the crystal's start, and the potential's lowest. The first ended lower, by 1.1 kJ/mol. One ring was then turned halfway to its next atom and it was relaxed again, which gained under 0.3 kJ/mol, if anything.", "ligand_atoms_at_bonding_distance": "Ru has 8 C and 2 N", "dipole_D": 3.8, "symmetry_within_0.3_Å": {"symmetry_number": 1}, "lowest_modes_cm-1": "12 81 85 124 125 142 142 144 148 149 149 151", "structure_Å": "Ru 0.027 -0.205 0.034; N -0.122 -2.062 1.146; N 1.130 -2.004 0.537; C -2.535 -2.261 0.486; C 2.108 -2.048 -1.774; C -1.213 1.737 -2.318; C -2.711 1.564 0.505; C 1.940 1.782 -1.764; C -0.480 1.481 2.803; C 2.389 1.616 1.403; C -0.454 -2.032 -1.127; C -1.093 -2.085 0.146; C 0.943 -1.991 -0.845; C -0.554 1.612 -0.981; C -1.231 1.541 0.294; C 0.869 1.640 -0.731; C -0.225 1.520 1.330; C 1.070 1.581 0.698; H -2.801 -3.331 0.509; H -3.182 -1.765 -0.252; H -2.742 -1.840 1.480; H 1.887 -1.537 -2.722; H 2.371 -3.095 -2.004; H 2.984 -1.575 -1.309; H -1.387 2.797 -2.575; H -2.187 1.227 -2.336; H -0.593 1.300 -3.115; H -3.245 1.103 -0.339; H -3.082 2.600 0.608; H -2.997 1.019 1.417; H 1.635 1.340 -2.724; H 2.175 2.846 -1.949; H 2.872 1.288 -1.450; H -0.547 2.502 3.220; H 0.324 0.952 3.334; H -1.422 0.963 3.033; H 2.679 2.654 1.645; H 3.186 1.181 0.783; H 2.355 1.048 2.343; H -0.929 -2.053 -2.105"}}}, "doubts": ["Some of these results are doubtful; see the notes after them."], "notes_on_the_results": {"doubts": ["Free Ru(C5Me5)(C5H7N2) has 1 mode under 15 cm⁻¹ in size. Unless it's only a group's turning, such a mode swings too far in the harmonic model, and each may overstate the pressure two to four times."]}, "run_times": ["r²SCAN single point on a molecule, to choose its spin, in VASP (40 atoms): 82 s on 16 vCPUs (AMD EPYC).", "rev-vdW-DF2 relaxation of a crystal and its cell in VASP (160 atoms): 830 s on 16 vCPUs (AMD EPYC).", "rev-vdW-DF2 force constants of a crystal by finite differences in VASP, 3 runs (160 atoms): 3,491 to 4,548 s each on 16 vCPUs (AMD EPYC, Intel Xeon).", "phonons and free energies from the force constants, in Phonopy (160 atoms): 6 s on 4 vCPUs (AMD EPYC).", "single points on a crystal, up to r²SCAN+rVV10, in VASP (160 atoms): 526 s on 16 vCPUs (AMD EPYC).", "single points on a crystal, up to PBE0, in VASP (160 atoms): 4,320 s on 16 vCPUs (AMD EPYC).", "rev-vdW-DF2 single point on a molecule in its crystal's shape, in VASP (40 atoms): 163 s on 16 vCPUs (AMD EPYC).", "a search of a molecule's shapes, with the learned potential OrbMol-v2 (40 atoms): 133 s on 8 vCPUs (AMD EPYC).", "rev-vdW-DF2 relaxation of a molecule in VASP, 3 runs (40 atoms): 530 to 1,751 s each on 16 vCPUs (AMD EPYC).", "rev-vdW-DF2 force constants of a molecule by finite differences in VASP, 6 runs (40 atoms): 1,834 to 2,577 s each on 16 vCPUs (AMD EPYC, Intel Xeon).", "single points on a molecule, up to r²SCAN+rVV10, in VASP (40 atoms): 388 s on 16 vCPUs (AMD EPYC).", "single points on a molecule, up to PBE0, in VASP (40 atoms): 170 s on 16 vCPUs (Intel Xeon)."]}